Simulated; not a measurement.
{"formula": "BaSr2RhO5", "space_group": "Immm", "property": "band gap", "method": {"name": "HSE06, without phonons or spin–orbit coupling", "program": "dft", "known_error": "In our one test on a magnet of a 4d or 5d metal HSE06's gap was about 2 eV wider than the measured one, and in 44 magnetic insulators of 3d metals it missed by 0.7 eV on average."}, "notes": ["Whether the gap is direct is judged in the zone of the magnetic cell, which is 4 times as large as the crystal's primitive cell and folds its bands.", "An atomic sphere holds only a third to three quarters of a 4d or 5d ion's spin.", "The remaining notes are on the crystal's structure and ground state.", "r²SCAN can choose the wrong magnetic order, or give one to a crystal that really has none."], "caution": "Some of these results are doubtful; see the notes after them.", "structure": {"cell": {"a": 3.821, "b": 6, "c": 11.838}, "sites": [["Ba", "2a", 0, 0, 0], ["Sr", "4j", 0.5, 0, 0.2867], ["Rh", "2c", 0.5, 0.5, 0], ["O", "2d", 0.5, 0, 0.5], ["O", "8l", 0, 0.2356, 0.3728]], "relaxed_in": "r²SCAN", "starting_structure": "a calculated one, made by putting other elements into a structure from the Materials Project or the Crystallography Open Database and relaxing it with the learned potential PET-OMat"}, "values": {"band_gap_eV": 1.51, "gap_type": "indirect", "least_direct_gap_eV": 1.58, "sizes_of_the_largest_moments_within_atomic_spheres_μB": {"Rh": 0.51, "O": 0.28}}, "ground_state": {"method": "r²SCAN", "program": "dft", "energy_above_hull_meV_per_atom": 0, "band_gap_eV": 0.26, "magnetic_order": "antiferromagnetic"}, "notes_on_the_results": {"notes": ["HSE06's state is the lower of two that were found with the d or f orbitals filled differently, by 9 meV per atom.", "HSE06 can hold up moments and open a false gap in a compound of a 4d or 5d metal that is really a metal, as many ruthenates and molybdates are.", "The remaining notes are on the crystal's structure and ground state.", "In its magnetic order, a distortion shifts atoms by up to 0.02 Å, which is averaged out in the structure that is given.", "The ground state leaves out spin–orbit coupling, which is strong on Rh, and can change or remove the moments, and with them the order and any gap."]}, "run_times": {"this_property": ["HSE06 single point with band energies (36 atoms, 15 k-points, bands at 8 k-points, spin-polarised): 1.9 min on 32 vCPUs (AMD EPYC).", "PBEsol+U single point, 6 runs (36 atoms, 9 k-points, spin-polarised): 15 to 25 s each on 4 vCPUs (AMD EPYC), summing to 2.0 min.", "PBEsol+U search for the lowest filling of the orbitals (36 atoms, 9 k-points, spin-polarised, light settings): 13 min on 4 vCPUs (AMD EPYC).", "HSE06 single point with band energies, 2 runs (36 atoms, 15 k-points, spin-polarised): 12 min (bands at 7 k-points) and 13 min (bands at 8 k-points) on 32 vCPUs (AMD EPYC).", "Together these used 15 vCPU-hours."]}}